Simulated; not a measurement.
{"formula": "K2MnI5", "space_group": "I4mm", "property": "band gap", "method": {"name": "HSE06, without phonons or spin–orbit coupling", "program": "dft", "known_error": "We have no test on such magnets, and in our tests on 44 magnetic insulators of 3d metals HSE06 missed the measured gap by 0.7 eV on average."}, "notes": ["The least direct gap is taken within one spin.", "Spin–orbit coupling, which is left out, may narrow or close this gap.", "In our tests on 207 iodides, it took 0.2 eV off the gap in the median, and up to 0.5.", "HSE06 can hold up moments and open a false gap in a compound that is really a metal, as many with one d electron or a mixed valence are.", "HSE06 with spin–orbit coupling isn't set up here for magnets.", "Coordinates of k are in the reciprocal axes of the conventional cell.", "The remaining notes are on the crystal's structure and ground state.", "r²SCAN+U+rVV10 can choose the wrong magnetic order, or give one to a crystal that really has none."], "caution": "The crystal's structure or ground state is in some doubt; see the notes after the results.", "values": {"band_gap_eV": 0.17, "gap_type": "indirect", "valence_top_at": "zone-boundary point k = (0.5, 0.5, 0)", "conduction_bottom_at": "zone-boundary point k = (0, 0, 1)", "least_direct_gap_eV": 0.27, "least_direct_gap_at": "zone-boundary point k = (0.5, 0.5, 0)", "band_gap_with_spin_orbit_eV": null, "sizes_of_the_largest_moments_within_atomic_spheres_μB": {"Mn": 4.28}}, "structure": {"cell": {"a": 8.542, "c": 9.141}, "sites": [["K", "4b", 0, 0.5, 0], ["Mn", "2a", 0, 0, 0.2027], ["I", "2a", 0, 0, 0.9069], ["I", "8c", 0.224, 0.224, 0.2535]], "relaxed_in": "r²SCAN+U+rVV10 (U = 1.7 eV on Mn)", "starting_structure": "a calculated one from the Alexandria database"}, "ground_state": {"method": "r²SCAN+U+rVV10", "program": "dft", "energy_above_hull_meV_per_atom": 105, "band_gap_eV": 0.0, "band_gap_with_spin_orbit_eV": 0.0, "magnetic_order": "ferromagnetic"}, "notes_on_the_results": {"notes": ["Both edges belong to the majority spin.", "The remaining notes are on the crystal's structure and ground state.", "The Mn ions lie on a symmetry axis and, by a rough count from the net moment, may have their d level partly filled, and no run started from a Jahn–Teller distortion that alternates from ion to ion. So r²SCAN+U+rVV10 could have missed a gap that needs such a distortion, or an order of the orbitals or charges.", "The crystal comes out as a metal with its U, which suits insulators: a U favours moments, and an order of charges or orbitals that would open a gap can be missed."]}, "run_times": {"this_property": ["HSE06 single point with band energies, 2 runs (8 atoms, 75 k-points, bands at 4 k-points, spin-polarised): 1.8 to 1.9 min each on 16 vCPUs (Intel Xeon).", "HSE06 single point with band energies (8 atoms, 75 k-points, bands at 4 k-points, spin-polarised): 82 s on 32 vCPUs (Intel Xeon).", "PBEsol+U single point, 2 runs (8 atoms, 2×2×2 k-mesh, spin-polarised): 8 to 10 s each on 4 vCPUs (Intel Xeon).", "PBEsol+U search for the lowest filling of the orbitals (8 atoms, 2×2×2 k-mesh, spin-polarised, light settings): 11 s on 4 vCPUs (Intel Xeon).", "Together these used 1.7 vCPU-hours."]}}